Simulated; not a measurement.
{"formula": "Cu9O2(PO4)4(OH)2", "space_group": "P-1", "property": "refractive index and optical absorption", "method": {"name": "r²SCAN by independent particles, moved to HSE06's gap, without excitons, local fields, phonons or spin–orbit coupling", "program": "dft", "known_error": "We have no test on magnets, and in our tests on 54 other crystals with direct gaps over 1.2 eV, it missed the refractive index measured below the gap by 3% on average."}, "notes": ["The onsets share the error of HSE06's gap. In our tests on nine magnetic oxides of copper, HSE06's gap was always wider than the measured one, by 1.4 eV on average.", "The remaining notes are on the crystal's structure and ground state.", "r²SCAN can choose the wrong magnetic order, or give one to a crystal that really has none."], "caution": "Some of these results are doubtful; see the notes after them.", "structure": {"cell": {"a": 5.91, "b": 8.181, "c": 8.83, "alpha": 113.6, "beta": 102.41, "gamma": 94.3}, "sites": [["Cu", "1a", 0, 0, 0], ["Cu", "2i", 0.0296, 0.3234, 0.3584], ["Cu", "2i", 0.1784, 0.3962, 0.0526], ["Cu", "2i", 0.3184, 0.2175, 0.6795], ["Cu", "2i", 0.4352, 0.1804, 0.2895], ["H", "2i", 0.1304, 0.0432, 0.3777], ["P", "2i", 0.1995, 0.7532, 0.4067], ["P", "2i", 0.3373, 0.7276, 0.9693], ["O", "2i", 0.0081, 0.8267, 0.3155], ["O", "2i", 0.0819, 0.5981, 0.437], ["O", "2i", 0.1527, 0.5672, 0.9456], ["O", "2i", 0.1648, 0.2422, 0.1665], ["O", "2i", 0.2221, 0.1687, 0.4335], ["O", "2i", 0.2733, 0.9089, 0.0763], ["O", "2i", 0.3314, 0.9059, 0.584], ["O", "2i", 0.3327, 0.7103, 0.7888], ["O", "2i", 0.3671, 0.6744, 0.296], ["O", "2i", 0.415, 0.284, 0.9364]], "relaxed_in": "r²SCAN", "starting_structure": "a measured one from the Crystallography Open Database"}, "values": {"refractive_index_at_long_wavelengths": 1.87, "electronic_permittivity": 3.51, "refractive_index_at_589_nm": 1.93, "refractive_index_at_589_nm_by_polarisation": {"at 40° from b": 1.83, "at 9° from a": 1.97, "at 19° from c": 1.99}, "birefringence_at_long_wavelengths": 0.132, "birefringence_at_589_nm": 0.16, "abbe_number": 19, "onset_of_direct_absorption_at_1_per_μm_eV": 3.68, "onset_above_band_gap_eV": 0.03, "onset_of_direct_absorption_at_10_per_μm_eV": 3.94, "direct_absorption_at_589_nm_per_μm": 0, "efficiency_of_an_ideal_solar_cell_0.5_μm_thick_by_direct_absorption_percent": 0.6}, "ground_state": {"method": "r²SCAN", "program": "dft", "energy_above_hull_meV_per_atom": 0, "magnetic_order": "antiferromagnetic"}, "notes_on_the_results": {"notes": ["Every transition is moved up by 2.48 eV, which makes the least direct gap 3.68 eV, as in HSE06. The band gap in HSE06 is 3.65 eV, and without phonons nothing is absorbed between the two.", "The transition across r²SCAN's least direct gap is forbidden or nearly so: its Kane energy 2|p|²/m is under 0.01 eV. No transition at that point up to 3.0 eV higher has a mean Kane energy of 1 eV.", "Some polarisation reaches 1 per μm at 3.68 eV, and at 3.86 eV all of them do, a spread of 0.18 eV. The first polarisation lies nearly perpendicular to the ab plane and the last at 33° from b, 74° apart.", "Up to 11 eV, the mean ε₂, smoothed by 0.1 eV, has peaks of 3.2 at 4.4 eV and 1.4 at 7.4 eV.", "The shift exceeds the gap that it corrects, so the strength of the absorption near the edge is uncertain. Where that absorption is strong, the index is uncertain too, even at long wavelengths. In a magnet one shift for all transitions is crude, and those within an ion's own shell, which colour many such crystals, are missing. Local fields, which are strong in a molecule or a molecular ion, would lower the index most along its bonds, and can halve the birefringence.", "The remaining notes are on the crystal's structure and ground state.", "Without a U, the gap in r²SCAN of a compound with moments on an open d shell can be several times too narrow."]}, "run_times": {"this_property": ["HSE06 single point with band energies (70 atoms, 6 k-points, bands at 9 k-points, spin-polarised): 2.0 min on 32 vCPUs (AMD EPYC).", "r²SCAN single point with independent-particle optics (70 atoms, 56 k-points, 489 bands, k·p interpolation between the k-points, spin-polarised): 7.3 min on 16 vCPUs (AMD EPYC).", "r²SCAN single point with independent-particle optics (70 atoms, 56 k-points, 1 k-point for the optics, 85 empty bands, spin-polarised): 7.6 min on 16 vCPUs (AMD EPYC).", "Together these used 5.1 vCPU-hours."]}}